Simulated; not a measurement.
{"molecule": "BMe2I", "what": "The cross section and rate for the ionisation of iododimethylborane by electrons, with its polarisability, in the gas", "formula": "C2H6BI", "ligands": {"Me": "methyl"}, "about": "Each species is calculated as one molecule in vacuum, in its lowest form found. Molecules are chosen to fill series, and some have never been made.", "series": ["The ions of MMe2I, in the gas", "The ions of BIX2, in the gas", "The ions of BMe2X, in the gas", "The ions of BMeₙI, in the gas", "The ions of BMe₃₋ₙIₙ, in the gas"], "method": {"structure": "The lowest form found of the neutral, a singlet, from starts that the learned potential OrbMol-v2 proposed. It was relaxed in ωB97X-D3(BJ), in PySCF.", "cross_section": "The binary-encounter-Bethe (BEB) model of Kim and Rudd (Phys. Rev. A 50, 3954), a formula with no fitted constant, on the binding and kinetic energies of Hartree–Fock orbitals from PySCF 2.15.1. Those are in def2-TZVP. The level with the largest share (93%) of the orbital that ωB97X-D3(BJ)'s ion lacks is moved to ωB97M-V's vertical ionisation energy, as is any that lies above that, and the others keep Hartree–Fock's energies, which are often too deep. The rates depend strongly on those levels, so they're rougher than the peak. It's the total over all the ions that a collision gives, but leaves out excitation followed by autoionisation. Orbitals of like energies are listed together. Atoms beyond Ne have that basis uncontracted, and SBKJC core potentials, after Huo and Kim (Chem. Phys. Lett. 319, 576). Ionisation from those cores is left out.", "on_G₀W₀'s_levels": "The same sum, on ωB97X-D3(BJ)'s orbitals in that basis, with their binding energies from PySCF's G₀W₀ (density-fitted, by analytic continuation), and with no level moved. Each estimates a band of the photoelectron spectrum, without spin–orbit coupling, though beyond about 20 eV a real band often breaks up into satellites. Levels that DFT puts deeper than 40 eV only keep DFT's energies, and are marked so. A level's make-up is Löwdin's, in the free atoms' orbitals.", "dipole_and_polarisability": "ωB97M-V without its VV10 term, in PySCF, with all electrons in x2c-TZVPPall and diffuse functions. The polarisability is the electronic part alone, from the dipole in small static fields."}, "checks_against_measurements": ["On 13 measured peak cross sections of main-group molecules (etchants, CO2 and halides of Si, Ga, Ge and Sn), BEB on Hartree–Fock's levels is off by a mean of 1.54 Å² (20.6%), and it misses the limits that were set beforehand (20% in values, 50% in their differences, and 85% of those with the right sign). Its mean signed error is -9.8%, and its largest is 3.71 Å². Its differences between related molecules are 38% off, and 10 of the 11 that are clearly not zero have the right sign. On those 13, BEB on G₀W₀'s levels is off by 22.7%, and misses the limits too. On 7 more (alcohols, oxides of nitrogen and C2H2), which are too few to judge, the two are off by 12.5% and 20.6%, or 16.1% and 19.5% with a rough value for SiMe4.", "The rates, and the cross sections away from the peak, aren't checked.", "On 240 measured photoelectron bands up to 20 eV, of 50 small closed-shell molecules with no metal (matched in order), G₀W₀ is off by a mean of 0.24 eV (1.6%) and at most 1.0 eV, which passes the limit of 3% that was set beforehand. On 58 measured first bands of closed shells, many with heavy atoms, G₀W₀ is off by a mean of 0.15 eV (1.3%) and at most 0.5 eV, which passes the limit of 3% that was set beforehand. Radicals' aren't checked.", "On 16 measured polarisabilities (of hydrides, halides, three metallocenes and OsO4), ωB97M-V is off by a mean of 0.31 Å³ (3.6%), which passes the limit of 6% that was set beforehand, as do its trends. It had no case like this one, so this counts as unchecked."], "vertical_ionisation_energy_eV": {"ωB97M-V": 9.27, "PBE0-D3(BJ)": 9.23, "r²SCAN-D4": 9.17, "B2GP-PLYP-D3(BJ)": 9.28, "CCSD(T)": 9.36}, "Hartree–Fock_orbitals_[binding_eV,kinetic_eV,electrons]": [[9.7, 14.9, 2, "moved to the ionisation energy"], [10.1, 13.0, 2], [11.5, 21.3, 2], [13.3, 31.4, 2], [14.9, 26.0, 2], [15.3, 25.9, 2], [15.7, 24.0, 2], [16.0, 23.4, 2], [16.9, 29.8, 2], [24.1, 13.2, 2], [25.7, 34.1, 2], [27.0, 31.0, 2], [208.2, 296.8, 2], [305.1, 435.8, 4]], "BEB_cross_section_Å²": {"10 eV": 0.172, "12 eV": 1.08, "15 eV": 2.69, "20 eV": 5.78, "30 eV": 9.77, "50 eV": 12.6, "70 eV": 12.8, "100 eV": 12.1, "200 eV": 9.15, "500 eV": 5.17, "1000 eV": 3.09}, "its_peak": {"eV": 64, "Å²": 12.9}, "BEB_rate_coefficient_for_Maxwellian_electrons_m³_per_s": {"kT = 2 eV": {"value": 5.1e-16, "with_the_methods'_highest_and_lowest_ionisation_energies": [5e-16, 5.3e-16]}, "kT = 3 eV": {"value": 3.7e-15, "with_the_methods'_highest_and_lowest_ionisation_energies": [3.6e-15, 3.8e-15]}, "kT = 5 eV": {"value": 2.2e-14, "with_the_methods'_highest_and_lowest_ionisation_energies": [2.1e-14, 2.2e-14]}, "kT = 10 eV": {"value": 1e-13, "with_the_methods'_highest_and_lowest_ionisation_energies": [1e-13, 1e-13]}}, "on_G₀W₀'s_levels": {"G₀W₀_levels_[binding_eV,kinetic_eV,electrons,make-up]": [[9.5, 15.7, 2, "93% I 5p"], [9.9, 13.5, 2, "90% I 5p"], [11.1, 22.6, 2, "52% I 5p"], [12.3, 31.8, 2, "59% C 2p"], [14.1, 26.6, 2, "58% C 2p, 38% H 1s"], [14.4, 26.2, 2, "57% C 2p, 32% H 1s"], [15.0, 23.9, 4, "55% C 2p, 30% H 1s"], [15.6, 30.1, 2, "48% C 2p, 21% B 2s"], [21.0, 15.7, 2, "66% I 5s"], [22.6, 35.0, 2, "50% C 2s, 33% H 1s"], [23.5, 29.2, 2, "40% C 2s, 26% H 1s"], [187.7, 296.3, 2, "99% B 1s", "DFT's"], [279.1, 435.4, 4, "99% C 1s", "DFT's"]], "BEB_cross_section_Å²": {"10 eV": 0.124, "12 eV": 1.09, "15 eV": 2.89, "20 eV": 6.34, "30 eV": 10.7, "50 eV": 13.7, "70 eV": 13.9, "100 eV": 13.0, "200 eV": 9.79, "500 eV": 5.52, "1000 eV": 3.29}, "its_peak": {"eV": 62, "Å²": 13.9}, "BEB_rate_coefficient_for_Maxwellian_electrons_m³_per_s": {"kT = 2 eV": 5.3e-16, "kT = 3 eV": 3.9e-15, "kT = 5 eV": 2.3e-14, "kT = 10 eV": 1.1e-13}, "agreement": "Its first level, at 9.49 eV, is within 1% of ωB97M-V's vertical ionisation energy without its spin–orbit shift. Its peak is 8% above that on Hartree–Fock's levels, and its rate at kT = 3 eV is 6% above theirs."}, "in_ωB97M-V": {"dipole_moment_D": 1.91, "mean_polarisability_Å³": 11.2}, "atoms_in_ωB97X-D3(BJ)_Å": "B 0.000 0.000 0.000; C -0.845 -0.655 -1.135; H -1.509 -1.451 -0.798; H -0.225 -1.010 -1.964; H -1.487 0.141 -1.541; C 1.408 0.638 -0.207; H 1.571 0.960 -1.240; H 2.141 -0.157 -0.006; H 1.635 1.454 0.479; I -0.828 0.024 1.979", "run_times": ["ωB97X-D3(BJ) relaxations of a neutral species, with its vibrations, and its single points in four functionals and with spin–orbit coupling, and its ions at that structure, its Hartree–Fock orbitals and its dipole in small fields, in PySCF (10 atoms): 535 s on 4 vCPUs (AMD EPYC).", "ωB97X-D3(BJ) single points of a neutral and its cation, with the neutral's Hartree–Fock orbitals and G0W0 levels, in PySCF (10 atoms): 34 s on 4 vCPUs (AMD EPYC)."]}